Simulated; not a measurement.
{"what": "Decomposition of SiH2(CH3)2 in the gas", "formula": "SiC2H8", "about": "The first step by which one uncharged molecule falls into two, in the gas, which competes with atomic layer deposition. Routes of several steps, chains of radicals, reactions between molecules and those on surfaces weren't searched, and any of them can be far faster. The molecule is a precursor, a co-reactant or a possible by-product of a cycle that deposits a conductor, and may never have been made. Formulas show which atoms are joined, and no multiple bonds.", "method": {"program": "The DFT code, in Gaussian basis sets, with all electrons and scalar relativity (X2C), but for the values that are marked as in plane waves.", "search": "The learned potential OrbMol-v2 searched each species' shapes, conformers and spins. It also ranked the breaking of every bond outside a ring, and the usual eliminations, in which an atom or group moves through a ring of up to six to another that then leaves. It sought the saddles of up to six with low products. DFT followed the loss of each ligand from a metal, and what the potential found likeliest of the rest. Retro-ene steps, those that break two bonds of a ring, and most within one alkyl group weren't searched.", "structures": "The lowest few forms of each low spin, and the saddles, were relaxed in PBE0-D3(BJ), which also gave the harmonic vibrations. That used x2c-TZVPPall on C and H, and the energies' basis on other atoms.", "energies": "Single points on those structures, each with a search for lower electronic states, in x2c-TZVPPall (quadruple zeta from K on) with added diffuse functions, and with no counterpoise correction. Open shells are unrestricted, and so is a singlet where that lowers it. Each species has the spin that is lowest in ωB97M-V, which is the main method, and a saddle has the molecule's. ωB97M(2) is a double hybrid, which can fail badly for a partly filled d shell.", "CCSD(T)": "On restricted Hartree–Fock orbitals, in x2c-TZVPPall, plus MP2's change on going to x2c-QZVPPall with added diffuse functions. Hf to Hg instead have cc-pwCVTZ-PP and cc-pwCVQZ-PP, with core potentials. The valence is correlated, with any shells just under it. It isn't extrapolated to a complete basis.", "plane_waves": "Four functionals that are used on metals' surfaces are shown for comparison, and enter no rate. They are PAW single points on the same structures and spins, with 10 Å or more between periodic images, and cutoffs centred on 510 or 570 eV. RPBE has no dispersion, and optB88-vdW is close kin to rev-vdW-DF2, so their agreement shows little.", "thermal_terms": "An ideal gas of rigid rotors with unscaled harmonic vibrations, in one conformer. The entropy of modes under about 100 cm⁻¹ is damped by Grimme's formula. All the methods share these terms, and the spin–orbit shift.", "charges_and_bond_orders": "Intrinsic charges come from the DFT code's own form of intrinsic atomic orbitals, and bond orders are Wiberg–Mayer indices in similar orbitals.", "rates": "A channel with a saddle has transition-state theory's rate, with no tunnelling. One without is a rough ceiling, as no path was calculated: the equilibrium constant, times the rate at which its products would rejoin at every collision of hard spheres 5 Å across. That ceiling and kT/h cap every channel. A barrier to rejoining, a change of spin or the need to line up can make the real rate lower by powers of ten. Each is then slowed to 100 Pa of N2 by Lindemann and Hinshelwood's formula, with strong collisions and harmonic states. They're forward rates alone, and an error of 10 kJ/mol changes one 8-fold at 300 °C. The shared entropies' error can be tenfold too, and isn't in the spread."}, "check_against_measurements": "A check on 9 measured activation energies (of β-hydride elimination from alkyls of B, Al and Ga, and of the decay of SiH4, Si2H6 and GeH4) missed its marks, as only 5 gave a saddle in PBE0. With ωB97M-V added for such saddles, 9 of the same cases give one, and ωB97M-V is off by a mean of 10 kJ/mol (6.3%), and most on Si2H6, whose saddle lies under its products. Its changes between like molecules are 83% off, and too few are clear for a verdict. On 36 measured main-group bond enthalpies (nearly all to H, halogens or alkyls, and none of them to Ga or In), ωB97M-V is off by a mean of 10 kJ/mol (3.1%), and passes the marks that were set beforehand. Those had too few cases like this molecule's fastest channel to check it. Against 5 measured rates of silanes' and aluminium alkyls' eliminations at high pressure, the rates were off by a mean factor of 18.1 in ωB97M-V, 19.8 in PBE0-D3(BJ) and 86.0 in r²SCAN-D4. As free-energy barriers, in ωB97M-V, 8 differences between them of over 0.2 eV (0.68 on average) were 29% off, and 100% had the right sign. So ωB97M-V missed our pass mark (tenfold, with differences under 50% off and 85% right in sign). No transition metal's rate was checked, nor the slowing at low pressure.", "searched": {"starts_of_the_molecule": 16, "channels_ranked_by_the_learned_potential": 8, "saddles_sought": 5, "saddles_that_it_found": 4}, "doubts": ["Some of these results are doubtful; see the notes after them."], "channels": [{"reaction": "SiH2(CH3)2 → Si(CH3)2 + H2", "how": "H and H join and leave the same Si", "products_less_the_molecule": {"enthalpy_at_298_K_kJ_per_mol": {"ωB97M-V": 229.7, "PBE0-D3(BJ)": 242.7, "r²SCAN-D4": 246.0, "ωB97M(2)": 235.1, "CCSD(T)": 231.6}, "agreement": "They agree on its sign, and span 16 kJ/mol, or 7% of ωB97M-V's.", "the_same_in_plane_waves": {"rev-vdW-DF2": 218.1, "r²SCAN+rVV10": 246.7, "optB88-vdW": 219.3, "RPBE": 212.5}, "PBE0-D3(BJ)_entropy_at_298_K_and_1_bar_J_per_mol_K": 135}, "saddle": {"notes": "It's the lowest of 16 tries with the learned potential, refined in PBE0-D3(BJ). It was followed downhill to both sides in PBE0-D3(BJ).", "over_the_molecule": {"enthalpy_at_298_K_kJ_per_mol": {"ωB97M-V": 273.6, "PBE0-D3(BJ)": 262.6, "r²SCAN-D4": 260.4, "ωB97M(2)": 282.0, "CCSD(T)": 276.2}, "agreement": "They agree on its sign, and span 22 kJ/mol, or 8% of ωB97M-V's.", "the_same_in_plane_waves": {"rev-vdW-DF2": 245.1, "r²SCAN+rVV10": 260.1, "optB88-vdW": 251.6, "RPBE": 244.5}, "PBE0-D3(BJ)_entropy_at_298_K_and_1_bar_J_per_mol_K": 6}, "in_PBE0-D3(BJ)": {"imaginary_wavenumber_cm⁻¹": 979, "breaking": [{"bond": "Si–H", "length_Å": 1.693, "PBE0_order": 0.68}, {"bond": "Si–H", "length_Å": 1.544, "PBE0_order": 0.64}], "forming": [{"bond": "H–H", "length_Å": 1.049, "PBE0_order": 0.29}], "atoms_Å": "C 0.000 0.000 0.000; H -0.698 0.074 -0.836; H -0.540 0.311 0.896; H 0.820 0.696 -0.177; Si 0.555 -1.803 0.177; H 0.767 -2.144 1.667; H 1.484 -1.390 1.531; C 2.135 -2.171 -0.802; H 1.859 -2.528 -1.796; H 2.692 -2.976 -0.317; H 2.790 -1.308 -0.918"}}, "forward_rate_at_300_°C": {"log10_per_s_in_100_Pa_of_N2": {"ωB97M-V": -11.6, "PBE0-D3(BJ)": -10.6, "r²SCAN-D4": -10.4, "ωB97M(2)": -12.3, "CCSD(T)": -11.8}, "in_ωB97M-V": {"at_high_pressure": {"log10_per_s": -11.6, "Arrhenius_energy_kJ_per_mol": 277, "log10_of_the_prefactor_per_s": 13.7}, "log10_of_the_share_of_10_Pa_of_this_reactant_that_this_step_alone_would_split_at_equilibrium": -4.9}}}, {"reaction": "SiH2(CH3)2 → SiHCH3 + CH4", "how": "C and H join and leave the same Si", "products_less_the_molecule": {"enthalpy_at_298_K_kJ_per_mol": {"ωB97M-V": 218.8, "PBE0-D3(BJ)": 232.1, "r²SCAN-D4": 237.7, "ωB97M(2)": 222.7, "CCSD(T)": 219.8}, "agreement": "They agree on its sign, and span 19 kJ/mol, or 9% of ωB97M-V's.", "the_same_in_plane_waves": {"rev-vdW-DF2": 213.7, "r²SCAN+rVV10": 239.3, "optB88-vdW": 214.3, "RPBE": 198.1}, "PBE0-D3(BJ)_entropy_at_298_K_and_1_bar_J_per_mol_K": 150}, "saddle": {"notes": "It's the lowest of 16 tries with the learned potential, refined in PBE0-D3(BJ). It was followed downhill to both sides in PBE0-D3(BJ).", "over_the_molecule": {"enthalpy_at_298_K_kJ_per_mol": {"ωB97M-V": 310.6, "PBE0-D3(BJ)": 297.2, "r²SCAN-D4": 292.1, "ωB97M(2)": 316.1, "CCSD(T)": 308.4}, "agreement": "They agree on its sign, and span 24 kJ/mol, or 8% of ωB97M-V's.", "the_same_in_plane_waves": {"rev-vdW-DF2": 274.4, "r²SCAN+rVV10": 292.3, "optB88-vdW": 279.5, "RPBE": 274.1}, "PBE0-D3(BJ)_entropy_at_298_K_and_1_bar_J_per_mol_K": 17}, "in_PBE0-D3(BJ)": {"imaginary_wavenumber_cm⁻¹": 1220, "breaking": [{"bond": "Si–C", "length_Å": 2.235, "PBE0_order": 0.73}, {"bond": "Si–H", "length_Å": 1.518, "PBE0_order": 0.67}], "forming": [{"bond": "C–H", "length_Å": 1.497, "PBE0_order": 0.28}], "atoms_Å": "C 0.000 0.000 0.000; H -0.266 -0.482 -0.939; H -0.885 0.214 0.593; H 0.562 0.910 -0.206; Si 1.116 -1.763 0.802; H -0.203 -2.450 0.906; H 0.962 -0.285 1.111; C 1.926 -2.147 -0.857; H 1.199 -2.272 -1.663; H 2.521 -3.059 -0.784; H 2.608 -1.337 -1.126"}}, "forward_rate_at_300_°C": {"log10_per_s_in_100_Pa_of_N2": {"ωB97M-V": -14.4, "PBE0-D3(BJ)": -13.2, "r²SCAN-D4": -12.7, "ωB97M(2)": -14.9, "CCSD(T)": -14.2}, "in_ωB97M-V": {"at_high_pressure": {"log10_per_s": -14.4, "Arrhenius_energy_kJ_per_mol": 313, "log10_of_the_prefactor_per_s": 14.1}, "log10_of_the_share_of_10_Pa_of_this_reactant_that_this_step_alone_would_split_at_equilibrium": -4.1}}}, {"reaction": "SiH2(CH3)2 → SiH2CH3 + CH3", "how": "a covalent bond breaks", "products_less_the_molecule": {"enthalpy_at_298_K_kJ_per_mol": {"ωB97M-V": 383.8, "PBE0-D3(BJ)": 364.2, "r²SCAN-D4": 347.4, "ωB97M(2)": 383.0, "CCSD(T)": 373.5}, "agreement": "They agree on its sign, and span 36 kJ/mol, or 9% of ωB97M-V's.", "the_same_in_plane_waves": {"rev-vdW-DF2": 361.5, "r²SCAN+rVV10": 348.6, "optB88-vdW": 357.8, "RPBE": 334.7}, "PBE0-D3(BJ)_entropy_at_298_K_and_1_bar_J_per_mol_K": 166}, "ceiling_on_the_forward_rate_at_300_°C": {"log10_per_s_in_100_Pa_of_N2": {"ωB97M-V": -16.2, "PBE0-D3(BJ)": -14.4, "r²SCAN-D4": -12.9, "ωB97M(2)": -16.2, "CCSD(T)": -15.3}, "in_ωB97M-V": {"at_high_pressure": {"log10_per_s": -16.2, "Arrhenius_energy_kJ_per_mol": 383, "log10_of_the_prefactor_per_s": 18.6}, "log10_of_the_share_of_10_Pa_of_this_reactant_that_this_step_alone_would_split_at_equilibrium": -11.1}}}, {"reaction": "SiH2(CH3)2 → SiH(CH3)2 + H", "how": "a covalent bond breaks", "products_less_the_molecule": {"enthalpy_at_298_K_kJ_per_mol": {"ωB97M-V": 395.3, "PBE0-D3(BJ)": 371.0, "r²SCAN-D4": 372.7, "ωB97M(2)": 393.8, "CCSD(T)": 391.6}, "agreement": "They agree on its sign, and span 24 kJ/mol, or 6% of ωB97M-V's.", "the_same_in_plane_waves": {"rev-vdW-DF2": 381.5, "r²SCAN+rVV10": 372.6, "optB88-vdW": 381.5, "RPBE": 358.5}, "PBE0-D3(BJ)_entropy_at_298_K_and_1_bar_J_per_mol_K": 125}, "ceiling_on_the_forward_rate_at_300_°C": {"log10_per_s_in_100_Pa_of_N2": {"ωB97M-V": -18.8, "PBE0-D3(BJ)": -16.6, "r²SCAN-D4": -16.8, "ωB97M(2)": -18.7, "CCSD(T)": -18.5}, "in_ωB97M-V": {"at_high_pressure": {"log10_per_s": -18.8, "Arrhenius_energy_kJ_per_mol": 396, "log10_of_the_prefactor_per_s": 17.3}, "log10_of_the_share_of_10_Pa_of_this_reactant_that_this_step_alone_would_split_at_equilibrium": -12.7}}}, {"reaction": "SiH2(CH3)2 → C2H6 + SiH2", "how": "an elimination", "products_less_the_molecule": {"enthalpy_at_298_K_kJ_per_mol": {"ωB97M-V": 270.5, "PBE0-D3(BJ)": 284.1, "r²SCAN-D4": 293.7, "ωB97M(2)": 273.0, "CCSD(T)": 268.5}, "agreement": "They agree on its sign, and span 25 kJ/mol, or 9% of ωB97M-V's.", "the_same_in_plane_waves": {"rev-vdW-DF2": 263.2, "r²SCAN+rVV10": 295.0, "optB88-vdW": 263.3, "RPBE": 251.3}, "PBE0-D3(BJ)_entropy_at_298_K_and_1_bar_J_per_mol_K": 138}, "saddle": "In 48 tries the learned potential found no saddle that joins these, which doesn't show that there is none. It has no rate."}], "these_channels_together": {"conditions": "10 Pa of the vapour in 100 Pa of N2. In ωB97M-V at 300 °C the fastest is SiH2(CH3)2 → Si(CH3)2 + H2, which has the rate of its saddle. It's for single molecules, with no oligomer counted.", "fastest_of_them_at_300_°C": "the same in every method", "log10_of_the_forward_rate_per_s": {"100 °C": {"ωB97M-V": -25.1, "PBE0-D3(BJ)": -23.5, "r²SCAN-D4": -23.2, "ωB97M(2)": -26.3, "CCSD(T)": -25.5}, "200 °C": {"ωB97M-V": -16.9, "PBE0-D3(BJ)": -15.7, "r²SCAN-D4": -15.4, "ωB97M(2)": -17.8, "CCSD(T)": -17.2}, "300 °C": {"ωB97M-V": -11.6, "PBE0-D3(BJ)": -10.6, "r²SCAN-D4": -10.4, "ωB97M(2)": -12.3, "CCSD(T)": -11.8}, "400 °C": {"ωB97M-V": -7.8, "PBE0-D3(BJ)": -7.0, "r²SCAN-D4": -6.8, "ωB97M(2)": -8.5, "CCSD(T)": -8.0}}, "spread_across_methods_in_powers_of_ten": {"100 °C": 3.0, "200 °C": 2.4, "300 °C": 2.0, "400 °C": 1.7}, "°C_at_which_the_forward_rate_reaches_0.01_per_s": {"ωB97M-V": 645, "PBE0-D3(BJ)": 610, "r²SCAN-D4": 590, "ωB97M(2)": 665, "CCSD(T)": 645}, "°C_at_which_SiH2(CH3)2 → Si(CH3)2 + H2_alone_would_split_1%_of_10_Pa_of_its_reactant_at_equilibrium": {"ωB97M-V": 515, "PBE0-D3(BJ)": 560, "r²SCAN-D4": 575, "ωB97M(2)": 535, "CCSD(T)": 525}}, "species": [{"species": "SiH2(CH3)2", "spin_in_ωB97M-V": "singlet", "in_PBE0-D3(BJ)": {"bond_lengths_Å": {"C–H": [1.09], "Si–C": [1.87], "Si–H": [1.49]}, "dipole_moment_D": 0.8, "highest_filled_level_eV": -8.81, "orbital_gap_eV": 8.65, "zero_point_energy_kJ_per_mol": 236.2, "entropy_at_298_K_J_per_mol_K": 297, "atoms_Å": "C 0.000 0.000 0.000; H -0.620 -0.291 -0.851; H -0.659 0.382 0.782; H 0.651 0.816 -0.321; Si 1.006 -1.452 0.617; H 0.090 -2.535 1.074; H 1.818 -1.032 1.794; C 2.138 -2.113 -0.719; H 1.563 -2.448 -1.585; H 2.723 -2.960 -0.355; H 2.834 -1.342 -1.055"}}, {"species": "CH3", "spin_in_ωB97M-V": "doublet", "in_PBE0-D3(BJ)": {"bond_lengths_Å": {"C–H": [1.08]}, "atoms_Å": "C 0.000 0.000 0.000; H 0.208 0.568 0.894; H -0.318 -1.029 0.076; H 0.110 0.460 -0.970"}}, {"species": "SiH2CH3", "spin_in_ωB97M-V": "doublet", "in_PBE0-D3(BJ)": {"bond_lengths_Å": {"C–H": [1.09], "Si–C": [1.87], "Si–H": [1.49]}, "atoms_Å": "C 0.000 0.000 0.000; H 0.998 0.209 0.388; H -0.551 -0.561 0.756; H 0.104 -0.633 -0.885; Si -0.894 1.589 -0.434; H -2.273 1.329 -0.934; H -0.142 2.388 -1.443"}}, {"species": "SiH(CH3)2", "spin_in_ωB97M-V": "doublet", "in_PBE0-D3(BJ)": {"bond_lengths_Å": {"C–H": [1.09], "Si–C": [1.88], "Si–H": [1.49]}, "atoms_Å": "C 0.000 0.000 0.000; H -0.661 0.788 -0.374; H 0.800 0.474 0.572; H 0.447 -0.502 -0.859; Si -0.960 -1.209 1.067; H -2.005 -1.900 0.251; C -1.748 -0.360 2.543; H -0.990 0.105 3.176; H -2.438 0.422 2.211; H -2.310 -1.070 3.151"}}, {"species": "H", "spin_in_ωB97M-V": "doublet"}, {"species": "Si(CH3)2", "spin_in_ωB97M-V": "singlet", "in_PBE0-D3(BJ)": {"bond_lengths_Å": {"C–H": [1.09, 1.1], "Si–C": [1.9]}, "atoms_Å": "C 0.000 0.000 0.000; H -0.207 0.007 1.075; H 1.074 0.082 -0.169; H -0.465 0.908 -0.412; Si -0.803 -1.454 -0.915; C -2.449 -1.470 0.026; H -2.237 -1.945 0.995; H -2.833 -0.470 0.249; H -3.225 -2.062 -0.462"}}, {"species": "H2", "spin_in_ωB97M-V": "singlet", "in_PBE0-D3(BJ)": {"bond_lengths_Å": {"H–H": [0.74]}, "atoms_Å": "H 0.000 0.000 0.000; H -0.017 0.678 -0.309"}}, {"species": "SiHCH3", "spin_in_ωB97M-V": "singlet", "in_PBE0-D3(BJ)": {"bond_lengths_Å": {"C–H": [1.09, 1.1], "Si–C": [1.89], "Si–H": [1.53]}, "atoms_Å": "C 0.000 0.000 0.000; H -0.329 -0.133 1.030; H -0.777 -0.377 -0.676; H 0.079 1.073 -0.215; Si 1.645 -0.848 -0.391; H 1.664 -0.394 -1.852"}}, {"species": "CH4", "spin_in_ωB97M-V": "singlet", "in_PBE0-D3(BJ)": {"bond_lengths_Å": {"C–H": [1.09]}, "atoms_Å": "C 0.000 0.000 0.000; H 0.445 -0.873 -0.475; H -1.022 0.125 -0.354; H -0.004 -0.137 1.080; H 0.582 0.885 -0.251"}}, {"species": "C2H6", "spin_in_ωB97M-V": "singlet", "in_PBE0-D3(BJ)": {"bond_lengths_Å": {"C–H": [1.09], "C–C": [1.52]}, "atoms_Å": "C 0.000 0.000 0.000; H -0.835 0.075 -0.699; H 0.750 -0.650 -0.455; H 0.440 0.995 0.092; C -0.451 -0.534 1.348; H -0.893 -1.528 1.256; H -1.201 0.117 1.803; H 0.384 -0.609 2.047"}}, {"species": "SiH2", "spin_in_ωB97M-V": "singlet", "in_PBE0-D3(BJ)": {"bond_lengths_Å": {"Si–H": [1.52]}, "atoms_Å": "Si 0.000 0.000 0.000; H 1.512 0.040 -0.197; H -0.111 -1.256 -0.858"}}], "relaxed_again_in_plane_waves": {"method": "From the same search, relaxed in rev-vdW-DF2 with the spin held, and with vibrations by finite differences. Its entropy is harmonic, at 1 bar, with softer modes raised to 50 cm⁻¹.", "species": [{"species": "SiH2(CH3)2", "in_rev-vdW-DF2": {"spin": "singlet", "entropy_at_298_K_J_per_mol_K": 299, "wavenumbers_cm⁻¹_(imaginary_as_negative)": "152 169 202 451 567 625 640 709 837 857 868 896 933 1242 1248 1408 1410 1417 1421 2134 2135 2945 2946 3018 3019 3024 3024"}}]}, "notes_on_the_results": {"doubts": ["The total lacks SiH2(CH3)2 → C2H6 + SiH2, which has no rate but may be faster."]}, "run_times": ["search over shapes, conformers and spins, with the learned potential OrbMol-v2, 10 runs (2 to 11 atoms): 11 to 23 s each on 4 vCPUs (AMD EPYC, Intel Xeon).", "rev-vdW-DF2 relaxations and vibrations in plane waves, in the DFT code (11 atoms): 600 s on 8 vCPUs (AMD EPYC).", "single points in four functionals in plane waves, in the DFT code, 16 runs (1 to 11 atoms): 44 to 164 s each on 8 vCPUs (AMD EPYC).", "PBE0-D3(BJ) relaxations and vibrations, in the DFT code, 11 runs (1 to 11 atoms): 3 to 45 s each on 4 vCPUs (AMD EPYC).", "single points in four functionals, with PBE0's charges and bond orders, in the DFT code, 13 runs (1 to 11 atoms): 4 to 68 s each on 4 vCPUs (AMD EPYC).", "survey of the ways to fall apart, with the learned potential OrbMol-v2 (11 atoms): 40 s on 4 vCPUs (AMD EPYC).", "CCSD(T) in a triple-zeta basis, and MP2 in a quadruple-zeta one, in the DFT code, 5 runs (9 to 11 atoms): 13 to 26 s each on 8 vCPUs (AMD EPYC).", "CCSD(T) in a triple-zeta basis, and MP2 in a quadruple-zeta one, in the DFT code, 8 runs (1 to 8 atoms): 2 to 13 s each on 4 vCPUs (AMD EPYC).", "search for a saddle point, with the learned potential OrbMol-v2, 5 runs (11 atoms): 70 to 323 s each on 4 vCPUs (AMD EPYC).", "PBE0-D3(BJ) saddle search and vibrations, in the DFT code, 2 runs (11 atoms): 79 to 96 s each on 4 vCPUs (AMD EPYC)."]}